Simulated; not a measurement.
{"formula": "CoCl2·2H2O", "space_group": "C2/m", "property": "infrared spectrum", "method": {"name": "r²SCAN+U+rVV10 (U = 2.3 eV on Co), from the harmonic vibrations at Γ and the Born charges, with those charges from Berry phases, and with the electronic permittivity in HSE06", "program": "dft", "known_error": "In our tests of r²SCAN on 200 measured infrared and Raman lines of 41 crystals, half of the frequencies were within 1.6% and nine in ten within 7%, soft ones worst, but no intensity was compared with a measurement; none of those tests was on a magnet."}, "notes": ["In our tests HSE06's electronic permittivity was 5% below the measured one in MnO, and 7 to 25% below PBEsol+U's in four oxides.", "By symmetry, the optical modes are 6Ag + 6Bg, seen in Raman spectra alone; and 5Au + 7Bu, seen in infrared spectra alone.", "Only a few kinds of bond are examined in naming a mode's motion, so it may also stretch others.", "The lines are at their harmonic, transverse frequencies, and a negative one is imaginary. Stability away from Γ wasn't calculated. Intensities are areas, averaged over directions and for a mole of the formula as it's written. A relative one has the largest as 100, and is null where symmetry forbids the line. Brackets give the direction of the field that is absorbed. Only the main shares of the kinetic energy are given.", "Harmonic stretches of bonds to H lie several per cent above the real ones.", "The remaining notes are on the crystal's structure and ground state.", "In our tests on oxides, the gap in r²SCAN with a U missed measured ones by 0.5 eV on average, and was about as often too wide as too narrow.", "r²SCAN+U+rVV10 can choose the wrong magnetic order, or give one to a crystal that really has none."], "caution": "Some of these results are doubtful; see the notes after them.", "structure": {"cell": {"a": 7.231, "b": 8.457, "c": 3.51, "beta": 97.61}, "sites": [["Co", "2a", 0, 0, 0], ["O", "4g", 0, 0.2395, 0], ["H", "8j", 0.09, 0.3074, 0.1532], ["Cl", "4i", 0.2419, 0, 0.5619]], "relaxed_in": "r²SCAN+U+rVV10 (U = 2.3 eV on Co)", "starting_structure": "a measured one from the Crystallography Open Database"}, "values": {"infrared_active_lines": 12, "strongest_line_cm-1": 3579, "its_intensity_km_per_mol": 3233, "total_intensity_km_per_mol": 7106, "highest_polar_longitudinal_frequency_cm-1": 3650, "lines": [{"frequency_cm-1": -25, "symmetry": "Bg", "relative_intensity": null, "raman_active": true, "kinetic_energy": "Cl 49%, O 49%"}, {"frequency_cm-1": 114, "symmetry": "Bu (⊥ b)", "relative_intensity": 6, "raman_active": false, "kinetic_energy": "O 65%, Co 35%", "motion": "shifts H₂O groups"}, {"frequency_cm-1": 147, "symmetry": "Ag", "relative_intensity": null, "raman_active": true, "kinetic_energy": "Cl 100%"}, {"frequency_cm-1": 149, "symmetry": "Bg", "relative_intensity": null, "raman_active": true, "kinetic_energy": "O 81%, Cl 16%", "motion": "shifts H₂O groups"}, {"frequency_cm-1": 182, "symmetry": "Au (∥ b)", "relative_intensity": 3, "raman_active": false, "kinetic_energy": "Cl 55%, Co 39%"}, {"frequency_cm-1": 188, "symmetry": "Bu (⊥ b)", "relative_intensity": 0, "raman_active": false, "kinetic_energy": "Co 34%, Cl 33%, O 26%"}, {"frequency_cm-1": 201, "symmetry": "Ag", "relative_intensity": null, "raman_active": true, "kinetic_energy": "Cl 91%"}, {"frequency_cm-1": 213, "symmetry": "Bu (⊥ b)", "relative_intensity": 6, "raman_active": false, "kinetic_energy": "Co 37%, Cl 27%, O 20%"}, {"frequency_cm-1": 221, "symmetry": "Bg", "relative_intensity": null, "raman_active": true, "kinetic_energy": "O 52%, Cl 35%", "motion": "shifts H₂O groups"}, {"frequency_cm-1": 244, "symmetry": "Bu (⊥ b)", "relative_intensity": 5, "raman_active": false, "kinetic_energy": "Cl 54%, O 29%"}, {"frequency_cm-1": 304, "symmetry": "Bu (⊥ b)", "relative_intensity": 15, "raman_active": false, "kinetic_energy": "H 89%", "motion": "turns H₂O groups"}, {"frequency_cm-1": 360, "symmetry": "Bg", "relative_intensity": null, "raman_active": true, "kinetic_energy": "H 98%", "motion": "turns H₂O groups"}, {"frequency_cm-1": 389, "symmetry": "Ag", "relative_intensity": null, "raman_active": true, "kinetic_energy": "O 81%", "motion": "shifts H₂O groups"}, {"frequency_cm-1": 398, "symmetry": "Au (∥ b)", "relative_intensity": 0, "raman_active": false, "kinetic_energy": "O 48%, H 32%, Co 17%", "motion": "shifts H₂O groups"}, {"frequency_cm-1": 520, "symmetry": "Au (∥ b)", "relative_intensity": 0, "raman_active": false, "kinetic_energy": "H 76%, O 16%", "motion": "turns H₂O groups"}, {"frequency_cm-1": 558, "symmetry": "Ag", "relative_intensity": null, "raman_active": true, "kinetic_energy": "H 100%", "motion": "turns H₂O groups"}, {"frequency_cm-1": 640, "symmetry": "Bg", "relative_intensity": null, "raman_active": true, "kinetic_energy": "H 91%", "motion": "turns H₂O groups"}, {"frequency_cm-1": 644, "symmetry": "Bu (⊥ b)", "relative_intensity": 2, "raman_active": false, "kinetic_energy": "H 86%", "motion": "turns H₂O groups"}, {"frequency_cm-1": 1605, "symmetry": "Au (∥ b)", "relative_intensity": 11, "raman_active": false, "kinetic_energy": "H 92%", "motion": "bends H₂O groups"}, {"frequency_cm-1": 1640, "symmetry": "Ag", "relative_intensity": null, "raman_active": true, "kinetic_energy": "H 93%", "motion": "bends H₂O groups"}, {"frequency_cm-1": 3505, "symmetry": "Au (∥ b)", "relative_intensity": 70, "raman_active": false, "kinetic_energy": "H 96%", "motion": "stretches O–H symmetrically"}, {"frequency_cm-1": 3508, "symmetry": "Ag", "relative_intensity": null, "raman_active": true, "kinetic_energy": "H 96%", "motion": "stretches O–H symmetrically"}, {"frequency_cm-1": 3553, "symmetry": "Bg", "relative_intensity": null, "raman_active": true, "kinetic_energy": "H 92%", "motion": "stretches O–H antisymmetrically"}, {"frequency_cm-1": 3579, "symmetry": "Bu (⊥ b)", "relative_intensity": 100, "raman_active": false, "kinetic_energy": "H 92%", "motion": "stretches O–H antisymmetrically"}]}, "ground_state": {"method": "r²SCAN+U+rVV10", "program": "dft", "energy_above_hull_meV_per_atom": 2, "magnetic_order": "antiferromagnetic"}, "notes_on_the_results": {"notes": ["The Born charges, as means over directions and each element's atoms, are 2.10 for Co, −1.18 for O, 0.61 for H and −1.10 for Cl. A line's dipole needn't follow from the mean Born charges, since their principal values run from −1.48 to −0.84 for O, from 0.27 to 1.16 for H and from −1.35 to −0.84 for Cl.", "The lowest vibration at Γ, at 25i cm⁻¹, is too near zero to tell whether the crystal would distort."]}, "run_times": {"this_property": ["r²SCAN+U+rVV10 finite-difference Γ-point phonons with their ground state (18 atoms, 48 k-points, spin-polarised): 88 min on 16 vCPUs (Intel Xeon).", "r²SCAN+U+rVV10 single point with Berry-phase polarisation, 16 runs (18 atoms, 84 k-points, spin-polarised): 10 to 63 s each on 16 vCPUs (Intel Xeon), summing to 8.4 min.", "HSE06 single point (18 atoms, 12 k-points, spin-polarised): 15 s on 16 vCPUs (Intel Xeon).", "HSE06 DFPT permittivity and Born charges with their ground state (18 atoms, 12 k-points, further k-points of its own for the field's response, spin-polarised): 4.8 min on 16 vCPUs (Intel Xeon).", "Together these used 27 vCPU-hours."]}}